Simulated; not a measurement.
{"formula": "LaMgAuGa", "space_group": "F-43m", "property": "orbital make-up of the electronic states", "method": {"name": "r²SCAN, with Löwdin's projections of the states", "program": "our DFT code", "known_error": "In our tests on 61 crystals, our DFT code and VASP agreed within 0.05 eV on a centre and 1 point on a share nine times in ten, but another choice of orbitals often changes a share by 10 to 60% of itself, and typically moves a centre by 0.1 eV, or by 0.3 for an early metal's d and 0.7 for a metal's p."}, "notes": ["Our DFT code projects the states on free atoms' orbitals, made orthogonal by Löwdin's method, and our own script averages over energy, so counts and shares are approximate.", "A shell's centre is the mean energy of the middle 80% of its filled states, over all its element's atoms, and its marks are the means around their 10% and 90% points. Its count includes its share of the bonds, so a formally empty shell has one too.", "Energies are from the Fermi level, and states are counted down to −12 eV, or −17 for La 5d, Ga 4s and Ga 4p. A shell may have gaps between its marks, so its centre is a mean and needn't be a level. Weight in a distant band can pull a mark far out, and the centre too.", "Densities of states are of both spins, and are converged to about 5%, except beside narrow peaks and in dips. Those at the Fermi level are averaged over about 0.1 eV, so beside a steep edge they take in its tail.", "The rest of the states lies in shells that aren't named, such as most elements' outer s, or in no orbital, as between the atoms. Most metals' empty p shells aren't projected on, so their neighbours' counts and shares take in part of that weight.", "The d shell of La is wide enough to take in part of the neighbours' states, so its weight in the filled states and at the Fermi level can be too high.", "The f shell of La is empty in the free atom, so its count is mixed in from other states, and its weight in the filled states and at the Fermi level depends much on the projection.", "These states are calculated without spin–orbit coupling, which would split Au 5d."], "values": {"filled_shells": {"La 5d": {"electrons_per_atom": 2.7, "centre_eV": -2.61, "lower_mark_eV": -5.8, "upper_mark_eV": -0.6}, "La 4f": {"electrons_per_atom": 0.2, "centre_eV": -2.06, "lower_mark_eV": -4.9, "upper_mark_eV": -0.2}, "Au 5d": {"electrons_per_atom": 9.6, "centre_eV": -4.75, "lower_mark_eV": -5.2, "upper_mark_eV": -4.0}, "Ga 4s": {"electrons_per_atom": 1.4, "centre_eV": -5.99, "lower_mark_eV": -7.2, "upper_mark_eV": -3.4}, "Ga 4p": {"electrons_per_atom": 2.4, "centre_eV": -1.89, "lower_mark_eV": -4.9, "upper_mark_eV": -0.4}}, "states_at_the_fermi_level_per_eV_per_atom": 0.38, "mean_states_per_eV_per_atom_in_ranges_from_the_fermi_level": {"−1.5 to 0 eV": 0.51, "−0.3 to 0 eV": 0.33, "0 to 0.3 eV": 0.53, "0 to 1.5 eV": 0.46}, "shares_at_the_fermi_level_percent": {"Ga 4p": 36, "La 5d": 31, "La 4f": 7, "Au 5d": 5, "Ga 4s": 2, "the rest": 19}, "states_at_the_fermi_level_per_eV_per_atom_of_its_element": {"La 5d": 0.47, "La 4f": 0.1, "Au 5d": 0.077, "Ga 4s": 0.035, "Ga 4p": 0.55}}, "structure": {"cell": {"a": 7.142}, "sites": [["La", "4a", 0, 0, 0], ["Mg", "4b", 0.5, 0.5, 0.5], ["Au", "4c", 0.25, 0.25, 0.25], ["Ga", "4d", 0.75, 0.75, 0.75]], "relaxed_in": "r²SCAN", "starting_structure": "a calculated one from the Alexandria database"}, "ground_state": {"method": "r²SCAN", "program": "our DFT code", "energy_above_hull_meV_per_atom": 118, "magnetic_order": "none"}, "notes_on_the_results": {"notes": ["Within 1.5 eV of the Fermi level the density of states, per eV and atom and averaged over about 0.1 eV, is highest (0.81) at −0.95 eV. It stays above half of that from −1.68 to −0.58 eV, which reaches beyond those 1.5 eV. Within 1.5 eV of the Fermi level it is lowest (0.20) at +0.55 eV."]}, "run_times": {"this_property": ["Our DFT code, r²SCAN single point with density of states (4 atoms, 9×9×9 k-mesh, 16×16×16 k-mesh for the density of states): 29 s on 4 vCPUs (Intel Xeon)."]}}